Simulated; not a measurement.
{"formula": "TiOF2", "space_group": "C222_1", "property": "spin–orbit splittings at the band edges", "method": {"name": "r²SCAN with spin–orbit coupling", "program": "dft", "known_error": "In our tests on 11 semiconductors with no atom heavier than tellurium, r²SCAN's split-off energies were typically 5% under the measured ones (in Carrier and Wei, arXiv:cond-mat/0403409), while its gaps are usually too narrow, and its spin splittings have had only one test against measurement (Sakano et al., arXiv:1205.3005)."}, "notes": ["The bands, and so the gap, were made self-consistent with spin–orbit coupling, with no atom moved.", "Coordinates of k are in the reciprocal axes of the conventional cell.", "The remaining notes are on the crystal's structure and ground state.", "In a wide-gap oxide of Ti, V, Nb, Ta, Mo or W, the gap in r²SCAN is typically 0 to 15% below the measured edge of absorption, by our tests."], "caution": "The crystal's structure or ground state is in some doubt; see the notes after the results.", "structure": {"cell": {"a": 4.936, "b": 8.914, "c": 9.032}, "sites": [["Ti", "8c", 0.2237, 0.153, 0.3775], ["O", "4a", 0.6994, 0, 0], ["O", "4b", 0, 0.6472, 0.25], ["F", "4b", 0, 0.0221, 0.25], ["F", "4b", 0, 0.2903, 0.25], ["F", "8c", 0.1258, 0.1896, 0.9918]], "relaxed_in": "r²SCAN", "starting_structure": "a calculated one from the Alexandria database"}, "values": {"r²SCAN_gap_without_the_coupling_eV": 3.8, "r²SCAN_gap_with_the_coupling_eV": 3.8, "valence_top_at": "near k = (0.28, 1, 0)", "conduction_bottom_at": "near k = (0, 0.08, 0.08)", "valence_spin_splitting_meV": 8, "conduction_spin_splitting_meV": 2, "conduction_spin_splitting_coefficient_α_eV_Å": "under 0.05"}, "measured": ["Measured on TiOF2 (cubic, Pm-3m): band gap 2.97 eV (powder, UV-Vis diffuse reflectance)."], "ground_state": {"method": "r²SCAN", "program": "dft", "energy_above_hull_meV_per_atom": 28, "magnetic_order": "none"}, "notes_on_the_results": {"notes": ["Without the coupling, neither edge is a threefold level that lies clear of the other bands, so no split-off energy is given.", "Spins at the valence edge: the band's two branches lie 8.0 meV apart. The edge is a valley away from the k-points at which time reversal makes them meet, so it has no linear coefficient.", "Spins at the conduction edge: the band's two branches lie 2.2 meV apart. The edge lies 0.083 Å⁻¹ from Γ, where time reversal makes them meet, and under 1 meV lower than the band there. Near Γ they have no splitting that is linear in k, or one with a coefficient under 0.05 eV Å. The fit gives about 0.018, which is too small to be resolved here.", "The remaining notes are on the crystal's structure and ground state.", "The crystal's relaxation moved far from the starting structure.", "The crystal's relaxation began in space group P2_1 with 16 atoms in the primitive cell, and ended within 0.03 Å of the higher symmetry of space group C222_1.", "The crystal lies 28 meV per atom above another structure of this formula, one from our own calculations in space group P3_121."]}, "run_times": {"this_property": ["r²SCAN+SOC single point with band energies (16 atoms, 48 k-points, with a search for the band edges over many further k-points): 29 s on 16 vCPUs (AMD EPYC)."]}}